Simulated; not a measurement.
{"material": "amorphous SiO₂/largely crystalline HfO₂ with an oxide layer of 50% Ga and 50% Nb", "family": "dipole layers between amorphous silica and largely crystalline hafnia", "design": {"dopant": "Ga", "codopant": "Nb", "share": 50}, "added_cations_1e14_per_cm2": {"Ga": 3.63, "Nb": 3.63}, "method": "Learned potentials made this structure. NEP89 quenched the two films, and PET-MAD relaxed them, and then, with every mass set to 25 u, melted the middle of the stack at 5000 K, held it at 3200 K for 4.5 ps, cooled it to 1400 K in 9 ps and then to 100 K, and relaxed it. r²SCAN at 500 eV (PAW, Γ point, dipole correction) then relaxed it for up to 12 steps, towards 0.12 eV/Å. Atoms tagged 0 stayed where the potentials put them, and those tagged 2 moved as one body. The undoped stacks' and crystalline oxides' values were calculated beforehand in the DFT code, with the same PAW files. A threshold shift is the vacuum step of a blank, which is the same stack with a layer of HfO₂, less this stack's.", "check_against_measurements": "This method missed its check: for six elements, differences between mean shifts were 0.32 V off, where 0.25 was allowed and predicting no change gives 0.44. That supports a large change's direction, and not its size. The other quantities are unchecked. No measured shift was compared for Ga. No measured shift was compared for Nb.", "limits": "There is no silicon channel, gate metal or fixed charge, and the layer was put at the interface by hand. The potentials have no explicit long-range electrostatics. PET-MAD's energies favour large dipoles more than r²SCAN's do, so it probably exaggerates differences between layers. The slab's free faces can set its gap. The melt's height is fixed by an assumed volume for each oxide, which the added thickness mostly repeats.", "note": "This is one small glass. Its step scatters from glass to glass by 0.6 to 1.2 V, depending on the layer, so only the mean of many is a prediction. A state's shares are as the DFT code divides it among the atoms, and another division would give other shares.", "zero_of_the_shifts": "The blank only adds HfO₂ to HfO₂, which should shift nothing, yet its vacuum step lies 0.26 ± 0.05 V from that of the stack with no layer, for an unknown cause. So the zero of these shifts is unsure by about that much, and those from the blank were mostly more negative than the measured ones. This layer's mean shift is negative from the blank and positive from the stack with no layer, so the calculation doesn't show which way it moves a threshold.", "threshold_shift_of_all_cells_V": {"mean": -0.053, "standard_error": 0.07, "cells": 127, "mean_from_the_stack_with_no_layer": 0.209}, "r2SCAN": {"vacuum_step_hafnia_less_silica_eV": -1.754, "slab_gap_eV": 3.157, "highest_filled_state_shares": {"O": 0.95, "Si": 0.02, "Hf": 0.0, "Ga": 0.03, "Nb": 0.0}, "lowest_empty_state_shares": {"O": 0.32, "Si": 0.0, "Hf": 0.06, "Ga": 0.0, "Nb": 0.62}, "threshold_shift_V": 0.337, "largest_force_left_eV_per_angstrom": 0.101, "dopants": {"Ga": {"effective_coordination_number": 3.88, "oxygen_bond_angstrom": 1.846, "share_of_its_oxygens_on_Si": 0.43, "share_of_its_oxygens_on_Hf": 0.5}, "Nb": {"effective_coordination_number": 4.84, "oxygen_bond_angstrom": 1.923, "share_of_its_oxygens_on_Si": 0.16, "share_of_its_oxygens_on_Hf": 0.63}}, "Si_O_Si_bridges": 42, "oxygens_on_one_Si": 12, "O_O_bonds": 0}, "structure_from_the_learned_potentials": {"cell_angstrom": [10.5, 10.5, 29.0], "elements": "O O O O O O Si O O O O O Si Si O O Si O O Si O O Si Si O O O Si O Si Si O O O O O Si O O O Si O O Si Si Si O Si Si Si Si Si O O Si Si O O O O O Si O O Si O O O O O O O Hf O Hf Hf O Hf Hf Hf O Hf O O O O O O O Hf Hf O Hf Hf O O O O Hf O O O Hf O O O O Hf O O O O O Hf O O O Hf Hf Hf O Hf O O O Hf Hf O O O O O O O O O O Hf Hf O O O Hf O O O O Ga Ga Ga O Ga O O O O Nb O O O O Nb Nb O Nb O O O", "tags": "110111010000111101000011111101010110011010100010111110011111100110000001211121212222122121212111212211212112111221112111122221221122122221211122111111111111111111111111", "positions_angstrom": [[8.292, 3.85, 11.43], [1.288, 3.838, 14.794], [5.738, 10.232, 6.201], [4.93, 9.288, 12.808], [0.026, 9.748, 15.222], [3.896, 0.43, 10.977], [6.43, 6.566, 7.429], [0.322, 3.69, 12.232], [1.25, 0.537, 7.314], [0.655, 1.933, 5.194], [3.642, 8.702, 6.639], [6.142, 5.999, 8.951], [4.159, 5.16, 12.377], [4.98, 6.564, 9.915], [10.062, 1.328, 8.952], [5.332, 0.333, 16.29], [0.728, 7.141, 7.83], [2.222, 1.739, 9.395], [9.621, 7.134, 5.283], [8.644, 1.46, 8.168], [10.139, 5.967, 7.587], [3.02, 0.403, 5.521], [5.357, 7.77, 12.534], [9.26, 10.376, 11.636], [6.759, 7.555, 13.305], [8.855, 1.343, 11.213], [9.645, 6.037, 11.954], [1.599, 3.528, 13.207], [0.461, 9.756, 5.088], [6.275, 9.456, 16.187], [0.999, 1.764, 8.351], [5.605, 7.63, 10.944], [2.16, 6.698, 7.178], [0.85, 7.4, 9.409], [6.332, 2.08, 11.364], [4.944, 6.432, 6.715], [1.363, 0.512, 5.697], [7.762, 2.444, 9.135], [7.953, 9.787, 12.415], [7.773, 0.113, 7.942], [3.118, 0.363, 9.529], [8.379, 9.39, 5.772], [9.12, 4.434, 14.01], [7.14, 9.61, 6.829], [4.124, 10.233, 6.578], [3.674, 7.267, 7.35], [4.568, 1.227, 13.545], [10.28, 2.947, 6.178], [10.429, 7.161, 12.828], [7.845, 8.7, 13.613], [0.83, 8.675, 10.394], [7.763, 2.449, 10.767], [0.67, 6.491, 14.09], [0.056, 8.493, 7.235], [9.87, 8.713, 5.782], [3.934, 0.026, 12.569], [9.87, 9.431, 10.446], [0.953, 8.005, 11.888], [4.271, 6.672, 13.007], [2.026, 1.987, 13.256], [0.018, 0.012, 12.645], [9.252, 5.818, 6.231], [8.962, 2.128, 6.716], [4.288, 5.368, 10.75], [9.417, 4.485, 12.387], [9.746, 4.379, 5.587], [3.961, 7.389, 8.945], [6.796, 8.162, 7.492], [7.65, 5.815, 6.637], [4.055, 0.388, 8.072], [0.745, 3.134, 7.494], [2.04, 9.642, 9.838], [5.232, 6.692, 22.382], [10.473, 4.972, 18.605], [5.238, 0.443, 18.543], [8.534, 5.471, 18.267], [5.231, 2.808, 23.855], [7.034, 8.234, 19.699], [3.481, 4.104, 23.485], [1.779, 0.847, 18.129], [1.732, 2.808, 23.857], [6.983, 9.355, 23.482], [10.482, 0.325, 22.096], [6.982, 2.854, 21.9], [8.671, 9.477, 19.778], [5.234, 8.06, 23.853], [5.231, 0.0, 23.907], [10.365, 1.64, 18.431], [3.48, 2.853, 21.9], [10.434, 5.261, 15.45], [3.482, 9.354, 23.482], [8.775, 6.948, 19.992], [6.979, 4.104, 23.485], [0.098, 3.214, 19.739], [6.907, 9.529, 17.752], [1.83, 4.348, 20.189], [3.482, 0.326, 22.093], [8.636, 1.676, 20.255], [8.73, 6.69, 22.383], [10.485, 8.104, 21.896], [5.28, 9.423, 19.902], [8.624, 4.147, 19.82], [10.482, 9.352, 23.484], [1.679, 9.669, 19.817], [3.483, 5.577, 22.096], [10.379, 9.706, 17.845], [5.181, 1.699, 20.269], [1.731, 6.69, 22.38], [3.464, 9.682, 18.036], [1.785, 1.76, 20.196], [1.752, 2.984, 17.932], [8.732, 8.059, 23.854], [8.731, 0.001, 23.912], [6.951, 2.994, 19.842], [2.708, 4.543, 12.67], [9.499, 6.85, 16.463], [10.483, 2.852, 21.903], [8.688, 0.564, 18.446], [0.035, 8.465, 19.779], [3.391, 3.06, 19.764], [1.684, 5.416, 16.618], [5.233, 1.441, 22.382], [3.483, 8.103, 21.898], [1.731, 5.25, 23.908], [5.231, 5.25, 23.909], [1.837, 5.725, 18.638], [1.732, 1.44, 22.384], [8.733, 2.809, 23.857], [6.825, 6.816, 18.253], [10.125, 1.849, 14.518], [8.728, 5.25, 23.911], [6.98, 5.576, 22.095], [1.825, 7.074, 20.305], [6.985, 8.105, 21.897], [1.731, 8.058, 23.852], [6.984, 0.328, 22.094], [1.733, 10.499, 23.91], [3.36, 8.506, 19.835], [10.481, 4.104, 23.487], [4.019, 3.113, 15.71], [5.291, 6.901, 20.269], [5.223, 4.274, 20.213], [8.734, 1.441, 22.386], [10.479, 5.576, 22.097], [3.663, 7.086, 18.299], [2.578, 10.07, 13.348], [8.483, 1.169, 16.499], [3.621, 8.266, 16.795], [2.479, 3.728, 16.356], [3.978, 1.354, 15.403], [6.894, 1.597, 18.404], [5.83, 2.567, 13.02], [0.727, 7.453, 18.217], [7.111, 2.368, 14.329], [5.302, 4.263, 13.009], [3.69, 1.644, 18.278], [8.622, 2.559, 15.332], [2.212, 0.807, 15.969], [3.694, 4.624, 18.282], [5.235, 8.225, 16.029], [6.689, 4.392, 18.206], [5.273, 5.58, 18.831], [0.236, 8.369, 16.448], [7.425, 9.374, 15.054], [1.05, 0.507, 14.105], [8.957, 4.132, 16.562], [2.014, 8.165, 16.012], [9.3, 8.03, 13.624]]}, "structure_after_r2SCAN": {"cell_angstrom": [10.5, 10.5, 29.0], "elements": "O O O O O O Si O O O O O Si Si O O Si O O Si O O Si Si O O O Si O Si Si O O O O O Si O O O Si O O Si Si Si O Si Si Si Si Si O O Si Si O O O O O Si O O Si O O O O O O O Hf O Hf Hf O Hf Hf Hf O Hf O O O O O O O Hf Hf O Hf Hf O O O O Hf O O O Hf O O O O Hf O O O O O Hf O O O Hf Hf Hf O Hf O O O Hf Hf O O O O O O O O O O Hf Hf O O O Hf O O O O Ga Ga Ga O Ga O O O O Nb O O O O Nb Nb O Nb O O O", "tags": "110111010000111101000011111101010110011010100010111110011111100110000001211121212222122121212111212211212112111221112111122221221122122221211122111111111111111111111111", "positions_angstrom": [[8.537, 4.009, 11.34], [1.513, 3.901, 14.749], [5.738, 10.232, 6.201], [5.205, 9.472, 12.719], [0.317, 9.909, 15.1], [4.043, 0.553, 10.898], [6.43, 6.566, 7.429], [0.582, 3.833, 12.13], [1.25, 0.537, 7.314], [0.655, 1.933, 5.194], [3.642, 8.702, 6.639], [6.142, 5.999, 8.951], [4.343, 5.358, 12.43], [5.027, 6.641, 9.908], [10.068, 1.307, 8.936], [5.679, 0.523, 16.145], [0.728, 7.141, 7.83], [2.226, 1.764, 9.39], [9.621, 7.134, 5.283], [8.644, 1.46, 8.168], [10.139, 5.967, 7.587], [3.02, 0.403, 5.521], [5.559, 7.932, 12.467], [9.457, 10.521, 11.534], [6.988, 7.694, 13.183], [9.014, 1.504, 11.206], [9.918, 6.178, 11.885], [1.823, 3.646, 13.145], [0.461, 9.756, 5.088], [6.608, 9.644, 16.042], [0.999, 1.764, 8.351], [5.7, 7.745, 10.868], [2.16, 6.698, 7.178], [0.898, 7.431, 9.396], [6.492, 2.318, 11.348], [4.944, 6.432, 6.715], [1.363, 0.512, 5.697], [7.835, 2.513, 9.114], [8.16, 9.908, 12.292], [7.773, 0.113, 7.942], [3.184, 0.431, 9.508], [8.379, 9.39, 5.772], [9.421, 4.596, 13.92], [7.14, 9.61, 6.829], [4.124, 10.233, 6.578], [3.674, 7.267, 7.35], [4.816, 1.379, 13.451], [10.28, 2.947, 6.178], [10.669, 7.305, 12.773], [8.078, 8.833, 13.487], [0.959, 8.739, 10.331], [7.928, 2.609, 10.737], [0.92, 6.696, 14.064], [0.056, 8.493, 7.235], [9.87, 8.713, 5.782], [4.177, 0.182, 12.481], [10.015, 9.515, 10.376], [1.182, 8.142, 11.836], [4.467, 6.88, 13.023], [2.294, 2.124, 13.114], [0.258, 0.142, 12.498], [9.252, 5.818, 6.231], [8.962, 2.128, 6.716], [4.368, 5.485, 10.803], [9.679, 4.627, 12.289], [9.746, 4.379, 5.587], [3.961, 7.389, 8.945], [6.796, 8.162, 7.492], [7.65, 5.815, 6.637], [4.055, 0.388, 8.072], [0.745, 3.134, 7.494], [2.177, 9.671, 9.792], [5.664, 6.917, 22.193], [10.89, 5.176, 18.403], [5.641, 0.643, 18.381], [8.93, 5.674, 18.104], [5.664, 3.033, 23.666], [7.444, 8.447, 19.51], [3.914, 4.329, 23.296], [2.168, 1.007, 17.982], [2.164, 3.034, 23.669], [7.415, 9.58, 23.294], [10.914, 0.55, 21.908], [7.414, 3.079, 21.712], [9.075, 9.68, 19.592], [5.666, 8.285, 23.664], [5.664, 0.226, 23.718], [10.78, 1.831, 18.233], [3.912, 3.078, 21.711], [10.763, 5.395, 15.386], [3.914, 9.58, 23.294], [9.208, 7.163, 19.814], [7.412, 4.329, 23.296], [0.527, 3.42, 19.54], [7.265, 9.706, 17.586], [2.253, 4.56, 20.015], [3.914, 0.551, 21.904], [9.072, 1.889, 20.067], [9.162, 6.916, 22.194], [10.918, 8.33, 21.708], [5.68, 9.623, 19.728], [9.052, 4.35, 19.649], [10.914, 9.577, 23.295], [2.083, 9.879, 19.661], [3.915, 5.802, 21.907], [10.782, 9.866, 17.677], [5.593, 1.919, 20.082], [2.164, 6.915, 22.192], [3.837, 9.858, 17.857], [2.196, 1.97, 20.027], [2.159, 3.197, 17.811], [9.164, 8.284, 23.665], [9.164, 0.226, 23.723], [7.378, 3.197, 19.656], [2.909, 4.742, 12.767], [9.862, 6.986, 16.426], [10.915, 3.077, 21.714], [9.112, 0.762, 18.261], [0.44, 8.668, 19.588], [3.802, 3.259, 19.575], [2.099, 5.612, 16.432], [5.665, 1.666, 22.194], [3.915, 8.329, 21.709], [2.164, 5.475, 23.719], [5.664, 5.475, 23.721], [2.255, 5.918, 18.456], [2.164, 1.666, 22.196], [9.165, 3.035, 23.669], [7.234, 7.01, 18.093], [10.365, 1.993, 14.298], [9.16, 5.475, 23.722], [7.413, 5.802, 21.906], [2.247, 7.275, 20.12], [7.418, 8.33, 21.708], [2.164, 8.284, 23.663], [7.416, 0.554, 21.906], [2.165, 10.725, 23.722], [3.762, 8.704, 19.652], [10.913, 4.329, 23.298], [4.349, 3.262, 15.531], [5.702, 7.109, 20.085], [5.641, 4.491, 20.059], [9.166, 1.667, 22.197], [10.912, 5.802, 21.908], [4.075, 7.272, 18.121], [2.833, 10.205, 13.266], [8.837, 1.348, 16.339], [3.982, 8.438, 16.62], [2.84, 3.902, 16.206], [4.266, 1.492, 15.298], [7.303, 1.775, 18.253], [6.025, 2.791, 13.011], [1.2, 7.677, 18.028], [7.363, 2.568, 14.247], [5.529, 4.496, 13.03], [4.077, 1.818, 18.105], [8.918, 2.743, 15.172], [2.512, 0.979, 15.844], [4.12, 4.806, 18.095], [5.59, 8.408, 15.857], [7.09, 4.579, 18.044], [5.684, 5.773, 18.667], [0.632, 8.505, 16.271], [7.741, 9.561, 14.907], [1.292, 0.647, 13.951], [9.305, 4.269, 16.451], [2.399, 8.37, 15.797], [9.529, 8.164, 13.542]]}, "run_times": ["melt and quench of 2 cells with the learned potential PET-MAD, 64 runs (168 atoms): 3,096 to 5,842 s each on 4 vCPUs (AMD EPYC, Intel Xeon).", "r²SCAN relaxation, 127 runs (168 atoms): 116 to 860 s each on 16 vCPUs (AMD EPYC, Intel Xeon).", "HSE06 single point, 4 runs (168 atoms): 423 to 811 s each on 16 vCPUs (AMD EPYC, Intel Xeon)."]}